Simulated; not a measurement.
{"formula": "MgCd7Te8", "space_group": "F-43m", "property": "point defect", "of": {"defect": "Cd on Te's site", "site": ["Te", "16e", 0.625, 0.625, 0.625]}, "method": {"name": "HSE06 supercell at one k-point, with the atoms held where r²SCAN+rVV10 left them after a search in PBEsol, and corrected for its size", "program": "VASP 6.6.1, with our DFT code for the band gap and the permittivities, and pydefect 0.10.1 for the correction", "known_error": "This sort of defect wasn't checked systematically, but donors' levels deeper than 0.1 eV were 0.3 eV from measured ones on average, and anion vacancies' 0.5 eV."}, "notes": ["Only the nearest neighbours are listed, so longer bonds may be left out.", "The remaining notes are on the crystal's structure and ground state.", "The gap in r²SCAN+rVV10 is typically 20 to 30% too narrow, by our tests.", "With spin–orbit coupling a gap in r²SCAN+rVV10 is usually too narrow, so it needn't be nearer the real one than the gap without."], "caution": "Some of these results are doubtful; see the notes after them.", "structure": {"cell": {"a": 13.013}, "sites": [["Mg", "4a", 0, 0, 0], ["Cd", "4b", 0.5, 0.5, 0.5], ["Cd", "24g", 0.0007, 0.25, 0.25], ["Te", "16e", 0.1236, 0.1236, 0.1236], ["Te", "16e", 0.625, 0.625, 0.625]], "relaxed_in": "r²SCAN+rVV10", "starting_structure": "an ordered model of a disordered alloy, made by putting other elements into a structure from the Materials Project or the Crystallography Open Database and relaxing it with the learned potential PET-OMat"}, "values": {"host_band_gap_eV": 1.76, "stable_charges": [2, 1, 0, -1], "transition_levels": [{"charges": "+2/+1", "above_valence_band_eV": 1.14, "below_conduction_band_eV": 0.62}, {"charges": "+1/0", "above_valence_band_eV": 1.21, "below_conduction_band_eV": 0.55}, {"charges": "0/-1", "above_valence_band_eV": 1.73, "below_conduction_band_eV": 0.03}]}, "ground_state": {"method": "r²SCAN+rVV10", "program": "our DFT code", "energy_above_hull_meV_per_atom": 1, "magnetic_order": "none"}, "notes_on_the_results": {"notes": ["Charges from +2 to −4 were calculated, in a supercell of 64 atoms whose images lie 13.0 Å apart. There, at one mean-value k-point, away from Γ, VASP relaxed 21 defect structures with PBEsol, and then, with r²SCAN+rVV10, the best at each charge that the defect held. A relaxation stops, often at its first step in the second functional, once it is predicted to gain under 4 meV more in the first or 8 meV in the second, and that gain is counted. One that runs out of steps may have up to 50 meV left. The size correction (after Kumagai and Oba) uses a static permittivity of 9.9. Of two sites it is on the one that is lowest at a charge of −4, by 0.83 eV in PBEsol. Its other charges were started only there, and on another site its levels may differ.", "VASP then ran HSE06 on five of the defect's structures and on the perfect cell, with the atoms held. Those are the states that were stable in r²SCAN or might become so, and the hybrid hasn't tested any other charge. The valence-band top is the perfect cell's highest level, moved by r²SCAN's step from its k-point to the true top, and the gap of 1.8 eV is HSE06's by our DFT code. These values leave out spin–orbit coupling, which narrows the ground state's gap by 0.26 eV.", "As the Fermi level rises through the gap, the defect's charge goes from +2 to +1, then 0, then −1. (+2/+1) lies 1.14 eV above the valence-band top and 0.62 eV below the conduction-band bottom. (+1/0) lies 1.21 eV above the valence-band top and 0.55 eV below the conduction-band bottom. (0/−1) lies 1.73 eV above the valence-band top and 0.03 eV below the conduction-band bottom.", "Counting from the valence-band top, the study from r²SCAN+rVV10's energies, in the same gap, has (+2/+1) at 0.95 eV; (+1/0) at 0.98 eV; (0/−1) at 1.60 eV.", "At a charge of −1, with one unpaired electron and 56% of the atoms' spin on three Cd, it has 4 Cd at 2.68 to 2.88 Å, where Te had 4 Cd at 2.82 Å, and lies 0.4 Å off the site, and one Cd atom has moved 1.2 Å off its site. At a charge of 0, it has 4 Cd at 2.71 to 3.02 Å, where Te had 4 Cd at 2.82 Å, and lies 0.5 Å off the site, and 2 Cd atoms have moved 0.9 Å off their sites. At a charge of +1, with one unpaired electron and 48% of the atoms' spin on two Cd, it has 4 Cd at 2.83 to 3.19 Å, where Te had 4 Cd at 2.82 Å. At a charge of +2, it has 3 Cd at 3.01 to 3.07 Å, where Te had 4 Cd at 2.82 Å, and lies 1.2 Å off the site, and one Cd atom has moved 0.7 Å away from the defect's site.", "The charge +1 is stable by only 0.04 eV, which is within this method's error, so it may not be stable at all. The level (0/−1) lies so near the conduction-band bottom that the charge −1 may not be stable.", "The remaining notes are on the crystal's structure and ground state.", "The ground state's band edges weren't searched for again with spin–orbit coupling, so its gap with that may be too wide."]}, "run_times": {"this_property": ["Our DFT code, r²SCAN single point, 2 runs (16 atoms): 9 s (16 k-points) and 15 s (4×4×4 k-mesh) on 4 vCPUs (AMD EPYC).", "Our DFT code, r²SCAN single point with band energies, 3 runs (16 atoms): from 10 s (16 k-points, bands at 2 k-points) to 31 s (16 k-points, bands at 22 k-points) on 4 vCPUs, summing to 62 s.", "Our DFT code, HSE06 single point (16 atoms, 3×3×3 k-mesh): 90 s on 16 vCPUs (AMD EPYC).", "Our DFT code, r²SCAN DFPT Γ-point phonons, permittivity and Born charges with their ground state (16 atoms, 4×4×4 k-mesh, 4×4×4 k-mesh for the density and further k-points of its own for the field's response): 2.1 min on 16 vCPUs (AMD EPYC).", "pydefect, finite-size charge corrections, 27 runs: 2 to 4 s each on 4 vCPUs, summing to 72 s.", "Its runs, timed or not, include those on the perfect crystal, and the semilocal search for the defect's structures."]}}